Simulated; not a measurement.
{"formula": "LaRuZn11", "space_group": "C2/m", "property": "relaxed structure and formation energy", "method": {"name": "r²SCAN", "program": "dft", "known_error": "On alloys and other crystals with few anions or none in our tests, it missed measured formation enthalpies by 0.05 eV per atom and volumes by 1.5% on average. Its competing phases and elements may have used any of our builds. Put on one zero, their energies agreed within 0.13 meV per atom in nine of ten, but about one magnetic run in fifty ended in another state."}, "notes": ["A learned potential took the relaxation's first steps, and DFT finished it. No distortion of lower symmetry was looked for, except any that an order of spins or orbitals brings, so the crystal may be unstable against one.", "The hull is built from a list of measured and predicted phases of these elements, in the same method. Most of those were relaxed by a learned potential and then loosely by DFT, which in a few left the potential's cell as it was.", "In our tests the cohesive energies of 22 transition metals missed by 0.4 eV per atom on average, and a compound carries its elements' errors in proportion.", "The states at the Fermi level are averaged over about 0.1 eV.", "A label such as Zn1 counts that element's sites, in the structure's order.", "The formation energy is relative to double hcp La, hcp Ru and hcp Zn.", "Our list of phases has no other structure of this formula, so none was compared."], "structure": {"cell": {"a": 5.075, "b": 12.886, "c": 6.753, "beta": 111.69}, "sites": [["La", "2a", 0, 0, 0], ["Ru", "2c", 0, 0, 0.5], ["Zn", "2d", 0, 0.5, 0.5], ["Zn", "4e", 0.25, 0.25, 0], ["Zn", "8j", 0.118, 0.3841, 0.2293], ["Zn", "8j", 0.1586, 0.1752, 0.3607]], "relaxed_in": "r²SCAN", "before_relaxation": {"source": "a calculated one from the Alexandria database", "space_group": "C2/m", "cell": {"a": 5.123, "b": 13.037, "c": 6.856, "beta": 111.51}, "sites": [["La", "2a", 0, 0, 0], ["Ru", "2c", 0, 0, 0.5], ["Zn", "2d", 0, 0.5, 0.5], ["Zn", "4e", 0.25, 0.25, 0], ["Zn", "8j", 0.1181, 0.3866, 0.2265], ["Zn", "8j", 0.161, 0.1741, 0.3613]]}}, "values": {"formation_energy_eV_per_atom": -0.216, "energy_above_hull_meV_per_atom": 48, "cohesive_energy_eV_per_atom": 2.25, "band_gap_eV": 0.0, "states_at_fermi_level_per_eV_per_atom": 0.36, "unenhanced_sommerfeld_coefficient_mJ_per_K2_per_mol_of_atoms": 0.84, "density_g_per_cm3": 7.76, "volume_Å3_per_atom": 15.78, "magnetic_order": "none", "dimensions_of_bonding": 3, "is_polar": false, "nearest_neighbours_Å": {"Ru–Zn": 2.54, "Zn–Zn": 2.54, "La–Zn": 3.2}, "neighbours": {"La": "18 Zn at 3.20 to 3.46 Å and 2 Ru at 3.38 Å", "Ru": "10 Zn (2 at 2.54, 4 at 2.59 and 4 at 2.68 Å) and 2 La at 3.38 Å [icosahedron]", "Zn1": "2 Ru at 2.54 Å, 8 Zn (4 at 2.60 and 4 at 2.79 Å) and 2 La at 3.39 Å [icosahedron]", "Zn2": "10 Zn at 2.54 to 2.81 Å and 2 La at 3.46 Å [icosahedron]", "Zn3": "9 Zn at 2.57 to 2.99 Å, 1 Ru at 2.59 Å and 2 La at 3.26 and 3.30 Å [distorted icosahedron]", "Zn4": "12 Zn at 2.61 to 3.27 Å, 1 Ru at 2.68 Å and 1 La at 3.20 Å"}, "lowest_mixture_of_other_formulas": [{"formula": "La2Zn17", "space_group": "R-3m", "share_of_atoms": 0.418, "formation_energy_eV_per_atom": -0.298, "structure_is_from": "the Materials Project"}, {"formula": "RuZn3", "space_group": "I4/mmm", "share_of_atoms": 0.308, "formation_energy_eV_per_atom": -0.175, "structure_is_from": "the Materials Project"}, {"formula": "La3Zn22", "space_group": "I4_1/amd", "share_of_atoms": 0.275, "formation_energy_eV_per_atom": -0.314, "structure_is_from": "the Materials Project"}], "energy_above_that_mixture_meV_per_atom": 48}, "notes_on_the_results": {"notes": ["No lower state came from starting with parallel or opposed spins."]}, "run_times": {"relaxation_and_ground_state": ["The learned potential PET-MAD, first guess at the structure, which DFT may not use (13 atoms): 18 s on 4 vCPUs (AMD EPYC).", "r²SCAN single point, 2 runs (13 atoms): 18 s (48 k-points, spin-polarised) and 18 s (192 k-points, light settings) on 4 vCPUs (AMD EPYC).", "r²SCAN single point, 8 runs: from 12 s (13 atoms, 192 k-points, spin-polarised, light settings) to 29 s (26 atoms, 96 k-points, spin-polarised, light settings) on 16 vCPUs (AMD EPYC), summing to 2.5 min.", "r²SCAN relaxation, 2 runs (13 atoms): 25 s (240 k-points, 5 steps) and 27 s (450 k-points, 4 steps) on 16 vCPUs (AMD EPYC).", "r²SCAN single point with band energies (13 atoms, 240 k-points, bands at 338 k-points): 19 s on 16 vCPUs (AMD EPYC).", "Together these used 62 vCPU-minutes."]}}